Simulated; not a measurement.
{"formula": "LaNiPdSb2", "space_group": "P4/nmm", "property": "Bader charges", "method": {"name": "r²SCAN, with Bader's analysis of the density", "program": "our DFT code", "known_error": "In our tests on over 100 crystals, our DFT code's and VASP's mean charges of an element differed by 0.01 e in the median, and by about 0.3 e at most, in perchlorates, where our DFT code's match a calculation with all the electrons."}, "notes": ["A Bader charge is not an oxidation state: in a salt it's usually smaller, and in an alloy it also counts how the atoms share the space.", "Our own script averages the atoms' charges, and gives any maximum of the density on a bond between two like atoms of a non-metal or metalloid to those atoms.", "Electrons between the atoms, as in an electride, count as an atom's unless the density has a maximum there.", "The values leave out spin–orbit coupling."], "structure": {"origin_choice": 2, "cell": {"a": 4.61, "c": 10.082}, "sites": [["La", "2c", 0.25, 0.25, 0.2486], ["Ni", "2c", 0.25, 0.25, 0.6113], ["Pd", "2a", 0.75, 0.25, 0], ["Sb", "2b", 0.75, 0.25, 0.5], ["Sb", "2c", 0.25, 0.25, 0.8598]], "relaxed_in": "r²SCAN", "starting_structure": "a calculated one from the Open Quantum Materials Database"}, "values": {"mean_charges_e": {"La": 1.58, "Ni": -0.43, "Pd": -0.62, "Sb": -0.27}, "mean_basin_volumes_Å3": {"La": 22.5, "Ni": 15.3, "Pd": 20.4, "Sb": 24.5}}, "ground_state": {"method": "r²SCAN", "program": "our DFT code", "energy_above_hull_meV_per_atom": 0, "magnetic_order": "none"}, "run_times": {"this_property": ["Our DFT code, r²SCAN single point with Bader charges (10 atoms, 432 k-points): 38 s on 4 vCPUs (AMD EPYC)."]}}